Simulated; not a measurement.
{"formula": "ScRh4Sn6", "space_group": "I-42m", "property": "Bader charges", "method": {"name": "r²SCAN, with Bader's analysis of the density", "program": "our DFT code", "known_error": "In our tests on over 100 crystals, our DFT code's and VASP's mean charges of an element differed by 0.01 e in the median, and by about 0.3 e at most, in perchlorates, where our DFT code's match a calculation with all the electrons."}, "notes": ["Sites are numbered by element in the order of the structure's list, and are given only where an element's atoms differ by 0.05 e or more.", "A Bader charge is not an oxidation state: in a salt it's usually smaller, and in an alloy it also counts how the atoms share the space.", "Our own script averages the atoms' charges, and gives any maximum of the density on a bond between two like atoms of a non-metal or metalloid to those atoms.", "Electrons between the atoms, as in an electride, count as an atom's unless the density has a maximum there.", "The values leave out spin–orbit coupling."], "values": {"mean_charges_e": {"Sc": 1.6, "Rh": -0.96, "Sn": 0.38}, "charges_of_unlike_sites_e": {"Sn1": 0.46, "Sn2": 0.33}, "mean_basin_volumes_Å3": {"Sc": 13.3, "Rh": 20.4, "Sn": 22.2}}, "structure": {"cell": {"a": 6.887, "c": 9.63}, "sites": [["Sc", "2a", 0, 0, 0], ["Rh", "8i", 0.1882, 0.1882, 0.4267], ["Sn", "4c", 0, 0.5, 0], ["Sn", "8i", 0.1582, 0.1582, 0.7091]], "relaxed_in": "r²SCAN", "starting_structure": "a calculated one from the Alexandria database"}, "ground_state": {"method": "r²SCAN", "program": "our DFT code", "energy_above_hull_meV_per_atom": 50, "magnetic_order": "none"}, "run_times": {"this_property": ["Our DFT code, r²SCAN single point with Bader charges (11 atoms, 384 k-points): 53 s on 4 vCPUs (AMD EPYC)."]}}